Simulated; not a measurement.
{"formula": "Li3(NH3)12AsSe4", "space_group": "I-43m", "property": "relaxed structure and formation energy", "method": {"name": "r²SCAN+rVV10", "program": "dft", "known_error": "On molecular and organic crystals with hydrogen in our tests, none with a Hubbard U, it put 14 formation energies 0.1 eV per atom below their measured enthalpies, and made volumes 5% too small, on average. Its competing phases and elements may have used any of our builds. Put on one zero, their energies agreed within 0.13 meV per atom in nine of ten, but about one magnetic run in fifty ended in another state."}, "notes": ["The hull is built from a list of measured and predicted phases of these elements, in the same method. Most of those were relaxed by a learned potential and then loosely by DFT, which in a few left the potential's cell as it was.", "The formation energy leaves out zero-point energy, which matters with so much hydrogen, and in our tests those of compounds rich in N–H bonds lay 0.06 to 0.19 eV per atom below their measured enthalpies.", "The cohesive energy is relative to free atoms, and not to free molecules.", "A label such as H1 counts that element's sites, in the structure's order.", "Our list of phases has no other structure of this formula, so none was compared.", "In a crystal of molecules, the gap in r²SCAN+rVV10 was typically 35 to 45% narrower than by G₀W₀ in our tests."], "structure": {"cell": {"a": 10.242}, "sites": [["Li", "6b", 0, 0.5, 0.5], ["As", "2a", 0, 0, 0], ["N", "24g", 0.1204, 0.1204, 0.3869], ["H", "24g", 0.0919, 0.0919, 0.2956], ["H", "48h", 0.1081, 0.2189, 0.3894], ["Se", "8c", 0.3692, 0.3692, 0.3692]], "relaxed_in": "r²SCAN+rVV10", "before_relaxation": {"source": "a measured one from the Crystallography Open Database", "space_group": "I-43m", "cell": {"a": 10.504}, "sites": [["Li", "6b", 0, 0.5, 0.5], ["As", "2a", 0, 0, 0], ["N", "24g", 0.1128, 0.1128, 0.3809], ["H", "24g", 0.099, 0.099, 0.319], ["H", "48h", 0.109, 0.178, 0.387], ["Se", "8c", 0.3721, 0.3721, 0.3721]]}}, "values": {"formation_energy_eV_per_atom": -0.459, "energy_above_hull_meV_per_atom": 0, "cohesive_energy_eV_per_atom": 3.32, "band_gap_eV": 2.33, "gap_is_direct": true, "least_direct_gap_eV": 2.33, "density_g_per_cm3": 1.9, "volume_Å3_per_atom": 9.59, "magnetic_order": "none", "dimensions_of_bonding": 0, "is_polar": false, "nearest_neighbours_Å": {"N–H": 1.02, "Li–N": 2.09, "As–Se": 2.32}, "neighbours": {"Li": "4 N at 2.09 Å [LiN₄ tetrahedron]", "As": "4 Se at 2.32 Å [AsSe₄ tetrahedron]", "N": "3 H at 1.02 Å and 1 Li at 2.09 Å", "H1": "1 N at 1.02 Å, facing 2 Se at 2.87 Å (N–H···Se 137°)", "H2": "1 N at 1.02 Å, facing 1 N at 2.80 Å (N–H···N 133°, beyond van der Waals contact)", "Se": "1 As at 2.32 Å"}, "lowest_mixture_of_other_formulas": [{"formula": "Li2(NH3)8Se2", "space_group": "P-1", "share_of_atoms": 0.964, "formation_energy_eV_per_atom": -0.464, "structure_is_by_analogy": true}, {"formula": "As2Se3", "space_group": "P2_1/c", "share_of_atoms": 0.03, "formation_energy_eV_per_atom": -0.137, "structure_is_from": "the Materials Project"}, {"formula": "As", "share_of_atoms": 0.006}], "energy_above_that_mixture_meV_per_atom": -7}, "measured": ["The calculation began from the structure of COD 8100981 (Korber and Grothe, Zeitschrift für Kristallographie - New Crystal Structures 216, 177, 2001)."], "notes_on_the_results": {"notes": ["DFT reaches this structure both by itself and after a learned potential has taken the relaxation's first steps. No distortion of lower symmetry was looked for, except any that an order of spins or orbitals brings, so the crystal may be unstable against one.", "Its volume ends 7% smaller than in the measured structure from which it began. The calculation leaves out thermal and zero-point expansion.", "The strongest bonds, judged by their lengths, form separate LiN₄H₁₂ and AsSe₄ groups, and the shortest contact between those is H–H at 2.33 Å. That joins two of one kind of part, and not parts of different kinds. Between atoms other than H it is N–N at 3.57 Å.", "The formation energy is relative to bcc Li, grey As, N₂ molecules, H₂ molecules and trigonal Se.", "The relaxed crystal is itself among the listed phases, one from the Materials Project, and the Materials Project or the COD lists a sample in its space group.", "No moments survive from a start with parallel spins.", "The band gap is direct, at P."]}, "run_times": {"relaxation_and_ground_state": ["The learned potential PET-MAD, first guess at the structure, which DFT may not use (56 atoms): 15 s on 4 vCPUs (AMD EPYC).", "r²SCAN+rVV10 single point, 2 runs (56 atoms, 3×3×3 k-mesh, spin-polarised): 14 to 16 s each on 16 vCPUs (Intel Xeon).", "r²SCAN+rVV10 relaxation, 3 runs (56 atoms): from 17 s (5×5×5 k-mesh, 2 steps) to 29 s (3×3×3 k-mesh, 9 steps) on 16 vCPUs (Intel Xeon), summing to 64 s.", "r²SCAN+rVV10 single point with band energies, 3 runs (56 atoms, 3×3×3 k-mesh): from 11 s (bands at 11 k-points) to 18 s (bands at 22 k-points) on 16 vCPUs (Intel Xeon), summing to 42 s.", "Together these used 37 vCPU-minutes."]}}